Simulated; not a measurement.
{"formula": "HgZn2Te3", "space_group": "Cc", "property": "Pockels effect", "method": {"name": "r²SCAN perturbation theory for χ⁽²⁾, the Raman tensors and the Born charges, and r²SCAN+rVV10 finite displacements for the vibrations at Γ, in a clamped cell at 0 K and at low optical frequency", "program": "The DFT code, with our own scripts for combining those by Veithen, Gonze and Ghosez's formula", "known_error": "In our tests on three crystals whose gaps in r²SCAN are under 1.5 eV, CdSe's r was 0.9 times the measured one, GaAs's 1.4 times, and CuCl's had the wrong sign."}, "notes": ["r is in Voigt's notation, with x along a, y along b and z normal to both. Symmetry gives the entries that aren't listed, and all change sign in the inverted crystal.", "Each largest value is over all polarisations of the light and directions of the field. The field's sense, which isn't given, is the one that makes r positive, and its parts' signs follow that.", "A field E changes the refractive index n by −n³rE/2.", "The electrons' and the ions' parts are given for the six largest entries only.", "The tests that give the known error had no compound of Hg.", "The values leave out spin–orbit coupling.", "The remaining notes are on the crystal's structure and ground state.", "Without spin–orbit coupling, a narrow gap in r²SCAN+rVV10 of a compound of Sb, Te, Hg or Tl can be too wide as well as too narrow.", "With spin–orbit coupling a gap in r²SCAN+rVV10 is usually too narrow, so it needn't be nearer the real one than the gap without."], "values": {"largest_r_pm_per_V": 9.3, "largest_n3r_pm_per_V": 264, "largest_n3r_over_the_permittivity_along_the_field_pm_per_V": 19.4, "of_the_largest_r": {"light_polarised": "at θ = 5° from z and φ = 0° from x", "field": "at θ = 8° from z and φ = 180° from x", "electrons_part_pm_per_V": 6.9, "ions_part_pm_per_V": 2.4, "clamped_permittivity_along_the_field": 13.6, "vibrations_that_give_most": [{"frequency_cm-1": 37, "part_pm_per_V": 1.71, "kinetic_energy": "42% on Hg, 38% on Te and 20% on Zn"}, {"frequency_cm-1": 27, "part_pm_per_V": 0.45, "kinetic_energy": "59% on Hg and 33% on Te"}, {"frequency_cm-1": 127, "part_pm_per_V": 0.42, "kinetic_energy": "87% on Te and 12% on Hg"}]}, "r_pm_per_V": {"r33": -9.23, "r21": -6.2, "r62": -5.78, "r11": 5.55, "r23": 4.66, "r51": 4.24, "r42": 4.11, "r13": 4.02, "r53": -0.49, "r31": 0.49}, "electrons_parts_pm_per_V": {"r33": -6.97, "r21": -4.69, "r62": -4.71, "r11": 4.78, "r23": 3.3, "r51": 3.29}, "ions_parts_pm_per_V": {"r33": -2.26, "r21": -1.51, "r62": -1.06, "r11": 0.78, "r23": 1.36, "r51": 0.95}, "refractive_indices_for_light_polarised": {"at θ = 39° from z and φ = 180° from x": 3.03, "along b": 3.049, "at θ = 51° from z and φ = 0° from x": 3.069}}, "structure": {"cell": {"a": 7.609, "b": 13.22, "c": 7.603, "beta": 109.23}, "sites": [["Hg", "4a", 0, 0.0868, 0], ["Zn", "4a", 0.0021, 0.2538, 0.5027], ["Zn", "4a", 0.0018, 0.417, 0.0013], ["Te", "4a", 0.1088, 0.418, 0.3689], ["Te", "4a", 0.1344, 0.2604, 0.871], ["Te", "4a", 0.1372, 0.0925, 0.3911]], "relaxed_in": "r²SCAN+rVV10", "starting_structure": "a calculated one from the Alexandria database"}, "ground_state": {"method": "r²SCAN+rVV10", "program": "dft", "energy_above_hull_meV_per_atom": 4, "magnetic_order": "none"}, "notes_on_the_results": {"notes": ["The electrons' response keeps r²SCAN's own gap, which is about 1.0 eV on its k-mesh, though a mesh can miss the band edges. The cell is clamped, as above its acoustic resonances, so the part that a piezoelectric strain adds is left out.", "The product n³r is largest for about the same light and field as r.", "The ratio of n³r to the clamped permittivity along the field is largest for about the same light and field as r."]}, "run_times": {"this_property": ["r²SCAN DFPT Raman tensors and χ⁽²⁾ with their ground state (12 atoms, 3×3×3 k-mesh, 6×6×6 k-mesh for the density and further k-points of its own for the field's response): 65 min on 16 vCPUs (AMD EPYC).", "r²SCAN+rVV10 finite-difference Γ-point phonons with their ground state (12 atoms, 4×4×4 k-mesh): 4.0 min on 16 vCPUs (AMD EPYC).", "r²SCAN DFPT permittivity and Born charges with their ground state (12 atoms, 4×4×4 k-mesh, further k-points of its own for the field's response): 2.6 min on 16 vCPUs (AMD EPYC).", "Together these used 19 vCPU-hours."]}}